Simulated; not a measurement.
{"formula": "PdPt9Ga2", "space_group": "P4/mmm", "property": "Bader charges", "method": {"name": "r²SCAN, with Bader's analysis of the density", "program": "our DFT code", "known_error": "In our tests on over 100 crystals, our DFT code's and VASP's mean charges of an element differed by 0.01 e in the median, and by about 0.3 e at most, in perchlorates, where our DFT code's match a calculation with all the electrons."}, "notes": ["Sites are numbered by element in the order of the structure's list, and are given only where an element's atoms differ by 0.05 e or more.", "A Bader charge is not an oxidation state: in a salt it's usually smaller, and in an alloy it also counts how the atoms share the space.", "Our own script averages the atoms' charges, and gives any maximum of the density on a bond between two like atoms of a non-metal or metalloid to those atoms.", "Electrons between the atoms, as in an electride, count as an atom's unless the density has a maximum there.", "The values leave out spin–orbit coupling."], "values": {"mean_charges_e": {"Pd": 0.18, "Pt": -0.25, "Ga": 1.03}, "charges_of_unlike_sites_e": {"Pt1": -0.12, "Pt2": -0.33, "Pt3": -0.3, "Pt4": -0.22}, "mean_basin_volumes_Å3": {"Pd": 13.7, "Pt": 16.3, "Ga": 10.1}}, "structure": {"cell": {"a": 3.933, "c": 11.651}, "sites": [["Pd", "1a", 0, 0, 0], ["Pt", "1c", 0.5, 0.5, 0], ["Pt", "2e", 0, 0.5, 0.5], ["Pt", "2h", 0.5, 0.5, 0.3355], ["Pt", "4i", 0, 0.5, 0.1708], ["Ga", "2g", 0, 0, 0.3309]], "relaxed_in": "r²SCAN", "starting_structure": "a calculated one from the Alexandria database"}, "ground_state": {"method": "r²SCAN", "program": "our DFT code", "energy_above_hull_meV_per_atom": 26, "magnetic_order": "none"}, "run_times": {"this_property": ["Our DFT code, r²SCAN single point with Bader charges (12 atoms, 486 k-points): 35 s on 4 vCPUs (AMD EPYC)."]}}